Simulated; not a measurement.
{"formula": "Tl4Ta2S11", "space_group": "P-1", "property": "a calculation that gave no result", "of": "relaxed structure and ground state", "method": {"name": "SCAN", "program": "VASP 6.6.1", "in_general": "The crystal is relaxed with density functional theory in VASP, a plane-wave PAW code, using SCAN, a meta-GGA functional, with spin. DFT starts from a learned potential's guess (PET-MAD or PET-OMat) where that lies near the starting structure, and from the starting structure too where the guess goes far. A few collinear magnetic orders are tried wherever a moment survives, and the relaxation keeps the starting symmetry unless such an order lowers it. All this is at 0 K, for perfectly ordered crystals, without zero-point energy, spin–orbit coupling, a Hubbard U or long-range dispersion forces. VASP gives the energies, forces and stresses, and our own optimiser moves the atoms and the cell, with the stress corrected for the finite cutoff."}, "notes": ["Its times may leave out other runs that it had begun."], "structure": {"relaxed_in": null, "starting_structure": "a measured one from the Crystallography Open Database", "before_relaxation": {"space_group": "P-1", "cell": {"a": 7.837, "b": 8.902, "c": 13.176, "alpha": 72.69, "beta": 88.74, "gamma": 85.67}, "sites": [["Tl", "2i", 0.0016, 0.2809, 0.382], ["Tl", "2i", 0.249, 0.5836, 0.9148], ["Tl", "2i", 0.2805, 0.0342, 0.9317], ["Tl", "2i", 0.4362, 0.2377, 0.5264], ["Ta", "2i", 0.1626, 0.8912, 0.3095], ["Ta", "2i", 0.3792, 0.6347, 0.1955], ["S", "2i", 0.027, 0.3195, 0.6167], ["S", "2i", 0.0966, 0.9327, 0.7501], ["S", "2i", 0.104, 0.5601, 0.1519], ["S", "2i", 0.107, 0.8018, 0.13], ["S", "2i", 0.1286, 0.1423, 0.1677], ["S", "2i", 0.2274, 0.9607, 0.4554], ["S", "2i", 0.2299, 0.5995, 0.3903], ["S", "2i", 0.3858, 0.5087, 0.6865], ["S", "2i", 0.4588, 0.3504, 0.2578], ["S", "2i", 0.4595, 0.8722, 0.243], ["S", "2i", 0.4888, 0.2976, 0.967]]}}, "notes_on_the_results": {"notes": ["The electrons did not reach self-consistency."]}, "run_times": {"this_calculation": ["The learned potential PET-MAD, first guess at the structure, which DFT may not use (34 atoms): 15 s on 4 vCPUs (Intel Xeon).", "VASP, SCAN single point, with its SCF unconverged, 2 runs (34 atoms, 8 k-points, spin-polarised, light settings): 27 to 28 min each on 16 vCPUs.", "VASP, check of an input that wasn't run, unfinished: 2 s on 16 vCPUs (AMD EPYC).", "Together these used 15 vCPU-hours."]}}